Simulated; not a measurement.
{"formula": "ZnSb", "space_group": "Pbca", "property": "point defect", "of": {"defect": "Zn vacancy"}, "method": {"name": "HSE06 supercell at one k-point, with the atoms held where r²SCAN left them after a search in PBEsol, and corrected for its size", "program": "VASP 6.6.1, with our DFT code for the band gap and the permittivities, and pydefect 0.10.1 for the correction", "known_error": "This sort of defect wasn't checked systematically, but donors' levels deeper than 0.1 eV were 0.3 eV from measured ones on average, and anion vacancies' 0.5 eV."}, "notes": ["Charges from +2 to −2 were calculated, in a supercell of 48 atoms whose images lie 9.9 Å apart. There, at one mean-value k-point, away from Γ, VASP relaxed eight defect structures with PBEsol, and then, with r²SCAN, the best at each charge that the defect held. A relaxation stops, often at its first step in the second functional, once it is predicted to gain under 4 meV more in the first or 8 meV in the second, and that gain is counted. One that runs out of steps may have up to 50 meV left. The size correction (after Kumagai and Oba) uses a static permittivity of 24 to 30 by axis.", "A shallow level's depth isn't the hybrid's own, since the model takes its mass and permittivity from the study in r²SCAN."], "caution": "Some of these results are doubtful; see the notes after them.", "values": {"host_band_gap_eV": 0.62, "stable_charges": [0, -1, -2], "further_charges_may_be_stable": true, "transition_levels": [{"charges": "0/-1", "above_valence_band_eV": 0.0, "below_conduction_band_eV": 0.62, "kind": "shallow acceptor"}, {"charges": "-1/-2", "above_valence_band_eV": 0.02, "below_conduction_band_eV": 0.6, "kind": "shallow acceptor"}]}, "structure": {"cell": {"a": 6.218, "b": 7.732, "c": 8.136}, "sites": [["Zn", "8c", 0.0366, 0.1041, 0.1267], ["Sb", "8c", 0.1416, 0.5832, 0.8913]], "relaxed_in": "r²SCAN", "starting_structure": "a measured one from the Crystallography Open Database"}, "ground_state": {"method": "r²SCAN", "program": "our DFT code", "energy_above_hull_meV_per_atom": 1, "magnetic_order": "none"}, "notes_on_the_results": {"notes": ["VASP then ran HSE06 on two of the defect's structures and on the perfect cell, with the atoms held. Those are the states that were stable in r²SCAN or might become so, and the hybrid hasn't tested any other charge. The valence-band top is the perfect cell's highest level, moved by r²SCAN's step from its k-point to the true top, and the gap of 0.6 eV is HSE06's by our DFT code. These values leave out spin–orbit coupling, which narrows the ground state's gap by 0.02 eV.", "As the Fermi level rises through the gap, the defect's charge goes from 0 to −1, then −2. (0/−1) is shallow: no deeper state of its hole was found, and a hydrogen-like model with a calculated band mass of 0.21 free-electron masses binds it by under 0.01 eV. (−1/−2) is shallow: no deeper state of its hole was found, and a hydrogen-like model with a calculated band mass of 0.21 free-electron masses binds it by roughly 0.016 eV. No positive state was found to be stable in the gap.", "Counting from the valence-band top, the study from r²SCAN's energies, in the same gap, has (0/−1) shallow, under 0.01 eV from the valence-band top by a hydrogen-like model; (−1/−2) shallow, about 0.016 eV from the valence-band top by a hydrogen-like model.", "At a charge of −2, its nearest Zn (at first 2.66 Å away) moves about 0.35 Å inwards, and its 4 nearest Sb (at first 2.66 to 2.85 Å away) move about 0.05 Å inwards.", "In HSE06 some of the charge is in a band at a charge of −1, so that state is left out.", "These further numbers aren't settled. A state at a charge of −1 isn't counted, since some of the charge is in a band. If it is counted, then by HSE06's own states, at −1 and −2, (−1/−2) lies 0.17 eV above the valence-band top. The energy of so spread a hole depends on the cell. At its one k-point, the perfect crystal's highest filled level lies 0.23 eV below the valence-band top, and the hole gains up to 0.11 eV by exchange with itself.", "The study in r²SCAN has these doubts, which the hybrid hasn't tested. Two or more of the vacancy's holes can bond the anions around it in many ways, and the search began from few of those. In our tests on cations' vacancies a wider one lowered some states by over 1 eV, and changed the stable charges of 25 of 38, mostly by adding a positive one low in the gap. So at the charges that hold that many holes the energy may be too high, and a stable charge or a level may be missing or wrong.", "Another form of this crystal is 2 meV per atom lower, so this one may be unstable to a distortion that this supercell can't hold.", "The remaining notes are on the crystal's structure and ground state.", "In r²SCAN, a gap as narrow as this crystal's is often half the real one, or less."]}, "run_times": {"this_property": ["Our DFT code, r²SCAN single point (16 atoms, 24 k-points): 13 s on 4 vCPUs (AMD EPYC).", "Our DFT code, HSE06 single point with band energies (16 atoms, 54 k-points, bands at 8 k-points): 8.9 min on 16 vCPUs (AMD EPYC).", "Our DFT code, r²SCAN single point with band energies (16 atoms, 54 k-points, bands at 4 k-points): 18 s on 4 vCPUs (AMD EPYC).", "Our DFT code, r²SCAN DFPT Γ-point phonons, permittivity and Born charges with their ground state (16 atoms, 96 k-points, 8×8×8 k-mesh for the density and further k-points of its own for the field's response): 6.2 min on 16 vCPUs (AMD EPYC).", "pydefect, finite-size charge corrections, 9 runs: 2 to 3 s each on 4 vCPUs (AMD EPYC), summing to 19 s.", "Its runs, timed or not, include those on the perfect crystal, and the semilocal search for the defect's structures."]}}